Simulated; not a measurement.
{"formula": "Ag2CdSnSe3S", "space_group": "Cm", "property": "point defect", "of": {"defect": "N on S's site"}, "method": {"name": "HSE06 supercell at one k-point, with the atoms held where r²SCAN+rVV10 left them after a search in PBEsol, and corrected for its size", "program": "VASP 6.6.1, with our DFT code for the band gap and the permittivities, our DFT code for the step to the valence-band top, and pydefect 0.10.1 for the correction", "known_error": "Only two deep acceptors' levels were checked, which were 0.06 and 0.13 eV deeper than measured. Any check of this hybrid's levels against measurement, here or in the notes, used r²SCAN's step from the supercell's highest filled level to the valence-band top. None was repeated with the hybrid's own step, which is used here. That step is calculated in our DFT code, and is taken to be the same in VASP."}, "notes": ["Charges from +1 to −1 were calculated, in a supercell of 48 atoms whose images lie 11.2 Å apart. There, at one mean-value k-point, away from Γ, VASP relaxed eight defect structures with PBEsol, and then, with r²SCAN+rVV10, the best at each charge that the defect held. A relaxation stops, often at its first step in the second functional, once it is predicted to gain under 4 meV more in the first or 8 meV in the second, and that gain is counted. One that runs out of steps may have up to 50 meV left. The size correction (after Kumagai and Oba) uses a static permittivity of 9.9 to 11.5 by axis, from our DFT code's perturbation theory with r²SCAN. That functional gives this crystal a direct gap of only 0.28 eV, so the permittivity is a rough one, from a coarse k-mesh that avoids the points of high symmetry.", "Only the nearest neighbours are listed, so longer bonds may be left out.", "The remaining notes are on the crystal's structure and ground state.", "r²SCAN+rVV10 puts Cu's and Ag's filled d levels too high, so such a compound's gap is typically 0.6 to 1.1 eV too narrow, and can close."], "caution": "Some of these results are doubtful; see the notes after them.", "values": {"host_band_gap_eV": 0.82, "stable_charges": [0, -1], "transition_levels": [{"charges": "0/-1", "above_valence_band_eV": null, "below_conduction_band_eV": null}]}, "structure": {"cell": {"a": 8.29, "b": 8.4, "c": 7.368, "beta": 123.9}, "sites": [["Ag", "4b", 0, 0.2329, 0], ["Cd", "2a", 0.4971, 0, 0.4806], ["Sn", "2a", 1.0028, 0, 0.4867], ["Se", "2a", 0.6324, 0, 0.2278], ["Se", "4b", 0.1202, 0.2434, 0.7351], ["S", "2a", 0.1245, 0, 0.253]], "relaxed_in": "r²SCAN+rVV10", "starting_structure": "a calculated one from the Open Quantum Materials Database"}, "ground_state": {"method": "r²SCAN+rVV10", "program": "our DFT code", "energy_above_hull_meV_per_atom": 18, "magnetic_order": "none"}, "notes_on_the_results": {"notes": ["VASP then ran HSE06 on three of the defect's structures and on the perfect cell, with the atoms held. Those are the states that were stable in r²SCAN or might become so, and the hybrid hasn't tested any other charge. The valence-band top is the perfect cell's highest level, moved by HSE06's own step from its k-point to the true top, and the gap of 0.8 eV is HSE06's by our DFT code. These values leave out spin–orbit coupling, which narrows the ground state's gap by 0.03 eV. The step from the perfect cell's highest filled level to the valence-band top is 0.21 eV, by two HSE06 runs in our DFT code on r²SCAN+rVV10's structures: the perfect supercell at its one k-point, and the crystal's own cell on a k-mesh. Having only one k-point shifts that level, usually downwards through the exact exchange, and counting the step from it cancels that error.", "A carrier that is widely spread in r²SCAN isn't shown to be localised in the hybrid. In so small a cell its exchange with itself and the size correction then make its level too deep, so that isn't settled. In our tests such acceptors came out 0.15 to 0.35 eV deeper than measured.", "As the Fermi level rises through the gap, the defect's charge goes from 0 to −1. (0/−1) isn't settled, and came out 0.33 eV above the valence-band top and 0.49 eV below the conduction-band bottom. No positive state was found to be stable in the gap (though the crossing (+1/0) lies only 0.33 eV inside the valence band).", "Counting from the valence-band top, the study from r²SCAN+rVV10's energies, in the same gap, has (0/−1) at 0.16 eV. Not all of that study's levels are settled.", "At a charge of −1, it has 1 Sn at 2.00 Å, 2 Ag at 2.18 Å and 1 Cd at 2.19 Å, where S had 1 Sn at 2.43 Å, 2 Ag at 2.49 Å and 1 Cd at 2.56 Å. At a charge of 0, with one unpaired electron and 39% of the atoms' spin on one N, it has 1 Sn at 2.04 Å, 2 Ag at 2.17 Å and 1 Cd at 2.21 Å, where S had 1 Sn at 2.43 Å, 2 Ag at 2.49 Å and 1 Cd at 2.56 Å.", "At a charge of +1 at least one starting structure didn't settle, or rearranged the whole cell, and is left out."]}, "run_times": {"this_property": ["Our DFT code, r²SCAN single point, 2 runs (8 atoms): 12 s (45 k-points) and 30 s (180 k-points) on 4 vCPUs (AMD EPYC).", "Our DFT code, r²SCAN single point with band energies (8 atoms, 120 k-points, bands at 172 k-points): 19 s on 16 vCPUs (AMD EPYC).", "Our DFT code, r²SCAN single point with band energies, 2 runs (8 atoms): 17 s (100 k-points, bands at 4 k-points) and 21 s (120 k-points, bands at 5 k-points) on 4 vCPUs (AMD EPYC).", "Our DFT code, HSE06 single point with band energies, 2 runs (8 atoms, 75 k-points): 1.8 min (bands at 1 k-point) and 2.6 min (bands at 5 k-points) on 16 vCPUs.", "Our DFT code, HSE06 single point (8 atoms, 75 k-points): 2.3 min on 16 vCPUs (Intel Xeon).", "Our DFT code, r²SCAN DFPT permittivity and Born charges with their ground state (8 atoms, 45 k-points): 2.2 min on 16 vCPUs (AMD EPYC).", "Our DFT code, r²SCAN DFPT Γ-point phonons with their ground state (8 atoms, 45 k-points): 7.6 min on 16 vCPUs (AMD EPYC).", "pydefect, finite-size charge corrections, 10 runs: 2 to 3 s each on 4 vCPUs, summing to 23 s.", "Our DFT code, HSE06 single point of the perfect supercell for the step to the valence-band top (48 atoms, 1 k-point): 15 s on 16 vCPUs (Intel Xeon).", "Our DFT code, HSE06 single point with band edges for the step to the valence-band top (8 atoms, 100 k-points): 34 s on 16 vCPUs (Intel Xeon).", "Its runs, timed or not, include those on the perfect crystal, and the semilocal search for the defect's structures."]}}